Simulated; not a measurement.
{"formula": "Na3Mn2USe6", "space_group": "C2/m", "property": "effective masses", "method": {"name": "r²SCAN without spin–orbit coupling or phonons, as the bare bands' conductivity masses, averaged over each edge's carriers at 300 K", "program": "The DFT code and BoltzTraP2 26.3.1", "known_error": "We have no test on magnets or on f bands, whose masses depend strongly on the functional."}, "notes": ["A carrier's mass is the harmonic mean over directions.", "The distance to the next band is the least at one k-point, among the states within 0.1 eV of the edge.", "A density-of-states mass is that of one band with both spins which would hold as many carriers.", "The moments are held in their order, which a real crystal may have lost at 300 K. Another order, even of nearly the same energy, can halve or double a heavy mass.", "In reality an actinide's 5f bands are much changed by spin–orbit coupling and by correlation, which are left out, so the figures for any edge that is made of them are only a rough guide.", "Coordinates of k are in the reciprocal axes of the conventional cell.", "The remaining notes are on the crystal's structure and ground state.", "A partly filled 5f shell has several states in r²SCAN, and a calculation can end in one that is up to 0.1 eV per atom above the lowest, with another gap and another ranking of the magnetic orders.", "The ground state's moments on uranium are the spins alone, without the orbital moments that spin–orbit coupling brings. The real moments on uranium, and their order, may be quite different, or they may vanish.", "r²SCAN puts the filled 5f levels of uranium too high and the empty ones too low, so the real gap may be much wider than r²SCAN's.", "r²SCAN can choose the wrong magnetic order, or give one to a crystal that really has none."], "caution": "Some of these results are doubtful; see the notes after them.", "structure": {"cell": {"a": 6.849, "b": 11.861, "c": 7.284, "beta": 108.26}, "sites": [["Na", "2a", 0, 0, 0], ["Na", "4g", 0, 0.3341, 0], ["Mn", "4h", 0, 0.1668, 0.5], ["U", "2d", 0, 0.5, 0.5], ["Se", "4i", 0.2369, 0, 0.7213], ["Se", "8j", 0.2423, 0.3315, 0.7222]], "relaxed_in": "r²SCAN", "starting_structure": "a calculated one from the Alexandria database"}, "values": {"electron_mass_mₑ": 2.8, "electron_masses_by_direction_mₑ": {"at 6° from [101]": 1.5, "along b": 3.9, "at 10° from [10−1]": 6.3}, "electron_density_of_states_mass_mₑ": 1.9, "effective_density_of_conduction_states_at_300_K_per_cm3": 6.8e+19, "conduction_bottom_at": "zone-boundary point k = (0, 0, 0.5)", "distance_to_the_next_conduction_band_of_its_spin_eV": 0.13, "distance_to_the_conduction_bottom_of_the_other_spin_eV": 0.64, "hole_mass_mₑ": 0.92, "hole_masses_by_direction_mₑ": {"along b": 0.59, "at 4° from a": 0.72, "at 4° from the normal to the ab plane": 5.7}, "hole_density_of_states_mass_mₑ": 1.4, "effective_density_of_valence_states_at_300_K_per_cm3": 4.1e+19, "valence_top_at": "near k = (0.35, 1, −0.36)", "distance_to_the_next_valence_band_of_its_spin_eV": 0.13, "distance_to_the_valence_top_of_the_other_spin_eV": 1.04}, "ground_state": {"method": "r²SCAN", "program": "dft", "energy_above_hull_meV_per_atom": 0, "magnetic_order": "ferromagnetic", "kind_of_order_is_decided_in_this_method": false}, "notes_on_the_results": {"notes": ["The gap of these bands, 0.48 eV, is well under HSE06's, 1.23, so their edges may be other states than the real ones, or have other shapes.", "The real crystal may be a metal, without these band edges.", "The remaining notes are on the crystal's structure and ground state.", "The magnetic order is undecided, since the lowest states are too close to rank with confidence.", "The gap depends on the order: in r²SCAN and on the same k-points, another state, with opposed spins and no net moment, has a gap that is 0.18 eV wider."]}, "run_times": {"this_property": ["r²SCAN single point with band energies, 7 runs (12 atoms, 192 k-points, spin-polarised): from 24 s (bands at 1 k-point) to 93 s (bands at 320 k-points) on 16 vCPUs (Intel Xeon), summing to 7.2 min.", "BoltzTraP2, band interpolation and Boltzmann transport (12 atoms, 7 bands, 656 irreducible k-points): 28 s on 4 vCPUs (AMD EPYC).", "Together these used 2.0 vCPU-hours."]}}